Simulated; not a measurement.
{"formula": "YHfCu10", "space_group": "Pmmm", "property": "Bader charges", "method": {"name": "r²SCAN, with Bader's analysis of the density", "program": "our DFT code", "known_error": "In our tests on over 100 crystals, our DFT code's and VASP's mean charges of an element differed by 0.01 e in the median, and by about 0.3 e at most, in perchlorates, where our DFT code's match a calculation with all the electrons."}, "notes": ["Sites are numbered by element in the order of the structure's list, and are given only where an element's atoms differ by 0.05 e or more.", "A Bader charge is not an oxidation state: in a salt it's usually smaller, and in an alloy it also counts how the atoms share the space.", "Our own script averages the atoms' charges, and gives any maximum of the density on a bond between two like atoms of a non-metal or metalloid to those atoms.", "Electrons between the atoms, as in an electride, count as an atom's unless the density has a maximum there.", "The values leave out spin–orbit coupling."], "structure": {"cell": {"a": 4.045, "b": 4.887, "c": 8.494}, "sites": [["Y", "1a", 0, 0, 0], ["Hf", "1g", 0, 0.5, 0.5], ["Cu", "1d", 0.5, 0, 0.5], ["Cu", "1f", 0.5, 0.5, 0], ["Cu", "2q", 0, 0, 0.3402], ["Cu", "2r", 0, 0.5, 0.1754], ["Cu", "4v", 0.5, 0.2543, 0.2576]], "relaxed_in": "r²SCAN", "starting_structure": "a calculated one from the Alexandria database"}, "values": {"mean_charges_e": {"Y": 1.74, "Hf": 1.71, "Cu": -0.34}, "charges_of_unlike_sites_e": {"Cu1": -0.26, "Cu2": -0.35, "Cu3": -0.4, "Cu4": -0.42, "Cu5": -0.3}, "mean_basin_volumes_Å3": {"Y": 15.2, "Hf": 15.2, "Cu": 13.8}}, "ground_state": {"method": "r²SCAN", "program": "our DFT code", "energy_above_hull_meV_per_atom": 54, "magnetic_order": "none"}, "run_times": {"this_property": ["Our DFT code, r²SCAN single point with Bader charges (12 atoms, 504 k-points): 62 s on 4 vCPUs (AMD EPYC)."]}}